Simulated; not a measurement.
{"formula": "ZrPdGa", "space_group": "Pnma", "property": "Bader charges", "method": {"name": "r²SCAN, with Bader's analysis of the density", "program": "our DFT code", "known_error": "In our tests on over 100 crystals, our DFT code's and VASP's mean charges of an element differed by 0.01 e in the median, and by about 0.3 e at most, in perchlorates, where our DFT code's match a calculation with all the electrons."}, "notes": ["Sites are numbered by element in the order of the structure's list, and are given only where an element's atoms differ by 0.05 e or more.", "A Bader charge is not an oxidation state: in a salt it's usually smaller, and in an alloy it also counts how the atoms share the space.", "Our own script averages the atoms' charges, and gives any maximum of the density on a bond between two like atoms of a non-metal or metalloid to those atoms.", "Electrons between the atoms, as in an electride, count as an atom's unless the density has a maximum there."], "structure": {"cell": {"a": 7.128, "b": 3.61, "c": 16.394}, "sites": [["Zr", "4c", 0.0485, 0.25, 0.2146], ["Zr", "4c", 0.146, 0.25, 0.4386], ["Pd", "4c", 0.245, 0.25, 0.0613], ["Pd", "4c", 0.2507, 0.25, 0.8102], ["Ga", "4c", 0.0168, 0.25, 0.9341], ["Ga", "4c", 0.117, 0.25, 0.658]], "relaxed_in": "r²SCAN", "starting_structure": "a calculated one from the Materials Cloud three-dimensional crystals database, as copied in the data set Massive Atomic Diversity"}, "values": {"mean_charges_e": {"Zr": 1.63, "Pd": -1.51, "Ga": -0.12}, "charges_of_unlike_sites_e": {"Pd1": -1.46, "Pd2": -1.57, "Ga1": -0.02, "Ga2": -0.21}, "mean_basin_volumes_Å3": {"Zr": 14.6, "Pd": 21.8, "Ga": 16.4}}, "ground_state": {"method": "r²SCAN", "program": "our DFT code", "energy_above_hull_meV_per_atom": 91, "magnetic_order": "none"}, "notes_on_the_results": {"notes": ["The remaining notes are on the crystal's structure and ground state.", "The crystal lies 91 meV per atom above another structure of this formula, one built by analogy with a form of HfPdGe, in space group P2_1/m."]}, "run_times": {"this_property": ["Our DFT code, r²SCAN single point with Bader charges (24 atoms, 200 k-points): 45 s on 16 vCPUs (AMD EPYC)."]}}